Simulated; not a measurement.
{"formula": "CaPd2Pt3", "space_group": "P6/mmm", "property": "plasma frequency and Fermi velocity", "method": {"name": "r²SCAN", "program": "The DFT code and BoltzTraP2 26.3.1", "known_error": "In our tests on 28 metals, its plasma frequencies missed the measured ones by 13% in the median and were mostly too high, most of all in the magnets Fe and FeSn, at 1.7 and 2.6 times the measured."}, "notes": ["BoltzTraP2 interpolated the bands from 363 irreducible k-points. The sums over the Fermi surface are at 300 K, without spin–orbit coupling. The plasma frequency is Drude's, unscreened. All electrons are taken to have one mean free path λ, which isn't calculated. Correlations that make electrons heavier are left out."], "structure": {"cell": {"a": 5.313, "c": 4.416}, "sites": [["Ca", "1a", 0, 0, 0], ["Pd", "2c", "1/3", "2/3", 0], ["Pt", "3g", 0.5, 0, 0.5]], "relaxed_in": "r²SCAN", "starting_structure": "a calculated one from the Alexandria database"}, "values": {"plasma_frequency_eV": 4.9, "rms_fermi_velocity_1e5_m_per_s": 5.57, "resistivity_times_mean_free_path_1e-16_ohm_m2": 12.3, "lowest_plasma_frequency_eV": 4.72, "highest_plasma_frequency_eV": 5.24, "resistivity_times_mean_free_path_along_best_axis_1e-16_ohm_m2": 9.12, "resistivity_times_mean_free_path_along_worst_axis_1e-16_ohm_m2": 14.8}, "ground_state": {"method": "r²SCAN", "program": "dft", "energy_above_hull_meV_per_atom": 11, "magnetic_order": "none"}, "notes_on_the_results": {"notes": ["The plasma frequency is 4.72 eV in the ab plane and 5.24 along c, with a root mean square of 4.90. On their own k-mesh, these sums have 0.53 states per eV and atom at the Fermi level.", "The resistivity times λ is 14.8 × 10⁻¹⁶ Ω m² in the ab plane and 9.12 along c, with a harmonic mean of 12.3."]}, "run_times": {"this_property": ["r²SCAN single point with band energies, 4 runs (6 atoms, 576 k-points): from 13 s (bands at 72 k-points) to 24 s (bands at 320 k-points) on 4 vCPUs (AMD EPYC), summing to 74 s.", "r²SCAN single point with band energies (6 atoms, 576 k-points, bands at 363 k-points): 13 s on 16 vCPUs (AMD EPYC).", "BoltzTraP2, band interpolation and Boltzmann transport, 3 runs (6 atoms, 5 bands): from 10 s (72 irreducible k-points) to 12 s (160 irreducible k-points) on 4 vCPUs (AMD EPYC), summing to 33 s.", "Together these used 11 vCPU-minutes."]}}